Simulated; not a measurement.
{"material": "amorphous Al₂Sn₂O₇ on 3C-SiC", "family": "amorphous insulators on silicon, germanium and other cubic channels", "design": {"channel": "3C-SiC", "host": "Sn", "guest": "Al", "share": 0.5, "nitrogen": 0}, "what": "one cell of amorphous Al₂Sn₂O₇", "formula": "Al22Sn22O77", "method": "Quenched from the melt with the learned potential PET-MAD, which also gave the vibrations, and relaxed with its cell in r²SCAN (our DFT code). The gap with vibrations is from one snapshot, so its difference from the gap at rest is noisy. A gap is at Γ. It passes over one filled level for every 20 anions, and up to as many empty ones that are spread over fewer than ten atoms. The optical permittivity is from r²SCAN in VASP.", "check_against_measurements": {"summary": "This method failed its check, against internal photoemission from one group on 12 channels and photoemission from seven groups on silicon. Between channels, a change in the insulator's conduction edge over the channel's valence edge was 0.68 eV off (root mean square), where 0.5 was allowed and predicting no change gives 0.70. A change of insulator was 0.69 eV off for electrons, against 0.64, and 0.87 for holes, against 0.92. Without silica, both were about twice as far off as predicting no change. Against internal photoemission, the conduction edges of insulators other than silica lay 0.5 eV too low on silicon, on average, and 0.5 eV too high on germanium. Barriers for holes were 0.7 eV too high on average, and Al₂O₃'s and HfO₂'s on silicon 0.9 to 2.3 eV too high. Nine of the alloy channels weren't compared, SiGe among them. The channel's gap, which the barrier for electrons subtracts, is unchecked, as are the density, the permittivity and the bonds.", "properties": {}}, "caveats": ["By our own rule, a cell is partly crystallised if its cations' strongest Bragg peak is over half a perfect crystal's. Glassy ones have 0.15 to 0.4 of it, and some lie between.", "The hybrid's gaps of these glasses can miss those of real films by about 2 eV either way. Silica's is 9.9 eV against a measured 8.9 (Afanas'ev and Stesmans, 2000)."], "quench_ps": 13.8, "partly_crystallised": false, "density_g_cm3": 4.742, "optical_permittivity_zz": 3.312, "gap_ev": {"r2scan": 2.286, "hse06": 3.368, "dielectric_dependent_pbe0": 4.617, "dielectric_dependent_pbe0_with_vibrations": 4.438}, "cations": {"Al": {"anions_around": 4.455, "median_bond_angstrom": 1.799}, "Sn": {"anions_around": 5.5, "median_bond_angstrom": 2.051}}, "largest_force_left_ev_angstrom": 0.03, "structure_from_learned_potential": {"lattice_angstrom": [[11.669, 0.0, 0.0], [0.0, 11.669, 0.0], [0.0, 0.0, 11.669]], "sites_fractional": [["O", 0.6207, 0.3771, 0.3029], ["Al", 0.0068, 0.749, 0.0383], ["Sn", 0.2564, 0.5522, 0.6736], ["Al", 0.6092, 0.8802, 0.8863], ["Sn", 0.1143, 0.2642, 0.6055], ["O", 0.5675, 0.6339, 0.7025], ["O", 0.8715, 0.0353, 0.3103], ["O", 0.8691, 0.688, 0.0315], ["O", 0.5721, 0.4778, 0.5052], ["Sn", 0.3784, 0.674, 0.2666], ["O", 0.5188, 0.4232, 0.093], ["Sn", 0.916, 0.1434, 0.1719], ["O", 0.6771, 0.905, 0.0964], ["O", 0.2315, 0.8872, 0.0564], ["Sn", 0.345, 0.4532, 0.0909], ["Al", 0.5564, 0.9139, 0.1903], ["O", 0.1739, 0.6745, 0.5822], ["Al", 0.9065, 0.3809, 0.0767], ["O", 0.758, 0.6074, 0.3877], ["Sn", 0.776, 0.3865, 0.8271], ["O", 0.3618, 0.0273, 0.6275], ["O", 0.6888, 0.1944, 0.4187], ["O", 0.4985, 0.776, 0.1846], ["O", 0.8143, 0.3951, 0.4268], ["O", 0.2494, 0.4401, 0.95], ["O", 0.3095, 0.294, 0.1501], ["Sn", 0.73, 0.03, 0.4349], ["O", 0.2055, 0.1769, 0.4782], ["Sn", 0.0899, 0.976, 0.0534], ["O", 0.0769, 0.089, 0.1806], ["O", 0.2309, 0.3892, 0.5924], ["O", 0.1138, 0.3401, 0.3163], ["Sn", 0.6309, 0.2912, 0.1422], ["O", 0.1105, 0.6527, 0.007], ["O", 0.403, 0.4536, 0.7171], ["O", 0.2687, 0.7438, 0.3601], ["O", 0.382, 0.6234, 0.1041], ["O", 0.6143, 0.93, 0.329], ["Al", 0.9568, 0.3602, 0.3625], ["Sn", 0.5027, 0.1134, 0.6416], ["O", 0.1899, 0.9172, 0.4999], ["O", 0.6087, 0.3651, 0.8773], ["Sn", 0.2518, 0.2434, 0.3197], ["Al", 0.4704, 0.571, 0.7924], ["Sn", 0.4138, 0.3952, 0.5447], ["O", 0.6033, 0.9986, 0.5583], ["Al", 0.8038, 0.6629, 0.8944], ["Al", 0.3909, 0.8156, 0.7341], ["Sn", 0.8043, 0.2742, 0.548], ["O", 0.349, 0.6685, 0.774], ["O", 0.9906, 0.5082, 0.3311], ["O", 0.3189, 0.914, 0.8287], ["O", 0.9775, 0.2784, 0.4986], ["Al", 0.2503, 0.784, 0.5014], ["O", 0.0397, 0.2961, 0.7549], ["O", 0.5078, 0.2471, 0.5362], ["Sn", 0.2731, 0.0808, 0.8131], ["Al", 0.9147, 0.6096, 0.4154], ["O", 0.4531, 0.9833, 0.1138], ["O", 0.747, 0.4002, 0.0665], ["O", 0.6226, 0.1582, 0.7522], ["O", 0.0127, 0.8615, 0.9335], ["Al", 0.7447, 0.0286, 0.0365], ["Al", 0.5032, 0.6933, 0.0424], ["O", 0.7624, 0.9175, 0.717], ["Al", 0.5398, 0.2309, 0.8668], ["Al", 0.1104, 0.4763, 0.2406], ["O", 0.5034, 0.5771, 0.9343], ["O", 0.3101, 0.0989, 0.2652], ["O", 0.8954, 0.021, 0.0466], ["O", 0.028, 0.8397, 0.6652], ["O", 0.8969, 0.7017, 0.7869], ["O", 0.3929, 0.3296, 0.3824], ["Sn", 0.9834, 0.184, 0.8705], ["O", 0.3586, 0.5582, 0.5226], ["Sn", 0.0918, 0.504, 0.9393], ["Al", 0.6237, 0.4976, 0.9965], ["O", 0.2554, 0.5161, 0.2335], ["O", 0.9568, 0.2446, 0.0275], ["O", 0.9844, 0.738, 0.3872], ["O", 0.8028, 0.8745, 0.4435], ["O", 0.3385, 0.079, 0.9716], ["Al", 0.6852, 0.4732, 0.4006], ["O", 0.6429, 0.6382, 0.0814], ["Al", 0.2316, 0.0436, 0.5514], ["Al", 0.7623, 0.0822, 0.7613], ["O", 0.6351, 0.765, 0.5363], ["Al", 0.3609, 0.9233, 0.9934], ["O", 0.4823, 0.8241, 0.9597], ["Al", 0.6427, 0.8734, 0.6379], ["O", 0.7686, 0.3903, 0.6609], ["O", 0.5307, 0.2029, 0.016], ["O", 0.0143, 0.8449, 0.1585], ["O", 0.5232, 0.6654, 0.3715], ["Sn", 0.9226, 0.8791, 0.7868], ["O", 0.7154, 0.7808, 0.9195], ["O", 0.7263, 0.5401, 0.8819], ["Sn", 0.0171, 0.6717, 0.6585], ["O", 0.6845, 0.0155, 0.8997], ["O", 0.3856, 0.7843, 0.5822], ["O", 0.5287, 0.1878, 0.2419], ["O", 0.9267, 0.4398, 0.9222], ["Sn", 0.9218, 0.8649, 0.303], ["O", 0.1219, 0.0895, 0.9131], ["O", 0.9329, 0.5736, 0.5585], ["O", 0.4122, 0.1907, 0.7816], ["Al", 0.5445, 0.261, 0.375], ["O", 0.8141, 0.2203, 0.8385], ["O", 0.8997, 0.3059, 0.2294], ["Al", 0.7401, 0.7565, 0.086], ["O", 0.1649, 0.1099, 0.6789], ["O", 0.7855, 0.7747, 0.2333], ["O", 0.1078, 0.5543, 0.765], ["Sn", 0.6766, 0.7641, 0.369], ["O", 0.913, 0.0467, 0.7952], ["Sn", 0.5071, 0.6474, 0.5469], ["Sn", 0.3995, 0.144, 0.1243], ["O", 0.04, 0.4541, 0.108], ["O", 0.5378, 0.8731, 0.7484], ["O", 0.8012, 0.1132, 0.5996], ["O", 0.7387, 0.1526, 0.1268]]}, "structure_after_r2scan": {"lattice_angstrom": [[11.282, -0.254, -0.198], [-0.254, 11.925, -0.303], [-0.198, -0.303, 11.565]], "sites_fractional": [["O", 0.6212, 0.3738, 0.3074], ["Al", 0.0193, 0.7645, 0.0424], ["Sn", 0.2458, 0.5445, 0.66], ["Al", 0.605, 0.8762, 0.8854], ["Sn", 0.1138, 0.2479, 0.603], ["O", 0.5666, 0.6413, 0.6973], ["O", 0.8814, 0.0418, 0.3205], ["O", 0.875, 0.7005, 0.032], ["O", 0.5693, 0.4845, 0.5027], ["Sn", 0.373, 0.6677, 0.2577], ["O", 0.5237, 0.4247, 0.0943], ["Sn", 0.9188, 0.1559, 0.1884], ["O", 0.6846, 0.9047, 0.1021], ["O", 0.2282, 0.8997, 0.0565], ["Sn", 0.3465, 0.4382, 0.0932], ["Al", 0.5569, 0.9112, 0.1904], ["O", 0.1627, 0.666, 0.5739], ["Al", 0.9157, 0.3835, 0.0852], ["O", 0.7598, 0.6083, 0.3787], ["Sn", 0.7771, 0.3837, 0.8359], ["O", 0.3543, 0.0222, 0.6131], ["O", 0.69, 0.1896, 0.4189], ["O", 0.4876, 0.7771, 0.1788], ["O", 0.816, 0.4014, 0.4395], ["O", 0.2418, 0.4299, 0.9515], ["O", 0.3059, 0.2799, 0.1412], ["Sn", 0.7371, 0.0304, 0.4415], ["O", 0.1912, 0.1588, 0.4674], ["Sn", 0.0913, 0.994, 0.0633], ["O", 0.0908, 0.1163, 0.1992], ["O", 0.2208, 0.3811, 0.5806], ["O", 0.1162, 0.3397, 0.3218], ["Sn", 0.6374, 0.2952, 0.1437], ["O", 0.1177, 0.6664, 0.0023], ["O", 0.3992, 0.4545, 0.7075], ["O", 0.2529, 0.7294, 0.3458], ["O", 0.3738, 0.6111, 0.0934], ["O", 0.6176, 0.9251, 0.3324], ["Al", 0.9591, 0.3685, 0.3762], ["Sn", 0.497, 0.1176, 0.6318], ["O", 0.1689, 0.905, 0.4781], ["O", 0.6047, 0.3646, 0.8762], ["Sn", 0.2307, 0.2187, 0.3025], ["Al", 0.4696, 0.5744, 0.7837], ["Sn", 0.4099, 0.3933, 0.5359], ["O", 0.5993, 0.0002, 0.5562], ["Al", 0.8011, 0.6699, 0.8931], ["Al", 0.3811, 0.8076, 0.7272], ["Sn", 0.7994, 0.2754, 0.5499], ["O", 0.3437, 0.6644, 0.7654], ["O", 0.0064, 0.5112, 0.3525], ["O", 0.3047, 0.9053, 0.8168], ["O", 0.9733, 0.2756, 0.4983], ["Al", 0.2306, 0.7747, 0.4874], ["O", 0.0523, 0.2898, 0.7561], ["O", 0.5164, 0.2535, 0.5399], ["Sn", 0.2672, 0.0703, 0.8052], ["Al", 0.92, 0.6171, 0.4176], ["O", 0.4639, 0.982, 0.1046], ["O", 0.7541, 0.4023, 0.068], ["O", 0.6171, 0.1491, 0.7585], ["O", 0.0119, 0.8733, 0.9413], ["Al", 0.749, 0.0273, 0.0434], ["Al", 0.4959, 0.6894, 0.0362], ["O", 0.7632, 0.9237, 0.7139], ["Al", 0.5336, 0.2301, 0.8649], ["Al", 0.1221, 0.4747, 0.2578], ["O", 0.5036, 0.5731, 0.9271], ["O", 0.3169, 0.0878, 0.2562], ["O", 0.9064, 0.0296, 0.0619], ["O", 0.0436, 0.8427, 0.6799], ["O", 0.8926, 0.7136, 0.7876], ["O", 0.3863, 0.308, 0.3801], ["Sn", 0.9923, 0.1961, 0.8798], ["O", 0.3487, 0.5494, 0.5117], ["Sn", 0.0964, 0.5136, 0.9442], ["Al", 0.6235, 0.5002, 0.9964], ["O", 0.275, 0.5052, 0.2446], ["O", 0.9688, 0.2488, 0.0428], ["O", 0.9948, 0.7406, 0.3868], ["O", 0.8144, 0.8812, 0.4512], ["O", 0.3537, 0.0685, 0.957], ["Al", 0.6884, 0.4766, 0.4062], ["O", 0.6413, 0.6432, 0.0842], ["Al", 0.2168, 0.0308, 0.5379], ["Al", 0.763, 0.0834, 0.7671], ["O", 0.6335, 0.7688, 0.5327], ["Al", 0.3595, 0.9186, 0.9843], ["O", 0.4734, 0.8151, 0.952], ["Al", 0.6342, 0.8801, 0.6345], ["O", 0.7687, 0.3874, 0.6692], ["O", 0.5331, 0.2076, 0.0137], ["O", 0.0249, 0.8629, 0.1685], ["O", 0.5205, 0.6619, 0.3631], ["Sn", 0.9255, 0.8882, 0.7888], ["O", 0.7084, 0.779, 0.9199], ["O", 0.7353, 0.5386, 0.8888], ["Sn", 0.0164, 0.6771, 0.6698], ["O", 0.6868, 0.0098, 0.904], ["O", 0.3741, 0.7789, 0.5724], ["O", 0.5363, 0.1852, 0.2362], ["O", 0.9376, 0.4268, 0.9266], ["Sn", 0.938, 0.8729, 0.3179], ["O", 0.1298, 0.1001, 0.9223], ["O", 0.912, 0.5932, 0.5628], ["O", 0.4004, 0.1916, 0.773], ["Al", 0.5432, 0.256, 0.3734], ["O", 0.8164, 0.2224, 0.8454], ["O", 0.8958, 0.3174, 0.2374], ["Al", 0.7443, 0.7613, 0.0891], ["O", 0.1528, 0.0944, 0.6698], ["O", 0.7938, 0.7803, 0.2384], ["O", 0.1032, 0.5549, 0.7646], ["Sn", 0.6814, 0.7631, 0.3677], ["O", 0.9171, 0.0527, 0.8065], ["Sn", 0.5008, 0.6478, 0.5389], ["Sn", 0.4046, 0.137, 0.118], ["O", 0.0476, 0.4701, 0.1204], ["O", 0.5311, 0.872, 0.7451], ["O", 0.8046, 0.119, 0.6045], ["O", 0.7427, 0.1551, 0.1294]]}, "run_times": ["r²SCAN and HSE06 on the channel's crystal in our DFT code (8 atoms): 9 s on 16 vCPUs (AMD EPYC).", "melt, quench and vibrations of the glass with PET-MAD, 6 runs (121 atoms): 2,527 to 3,013 s each on 4 vCPUs (AMD EPYC).", "r²SCAN relaxation of the glass in our DFT code, 6 runs (121 atoms): 102 to 208 s each on 16 vCPUs (AMD EPYC, Intel Xeon).", "levels of the glass in our DFT code, once with HSE06 and twice with dielectric-dependent PBE0, 6 runs (121 atoms): 276 to 430 s each on 16 vCPUs (AMD EPYC, Intel Xeon).", "melt and quench of the insulator on the channel with PET-MAD, 10 runs (238 atoms): 495 to 1,336 s each on 16 vCPUs (AMD EPYC, Intel Xeon).", "r²SCAN relaxation of the stack in our DFT code, 10 runs (238 atoms): 74 to 360 s each on 16 vCPUs (AMD EPYC, Intel Xeon)."]}